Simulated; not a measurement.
{"molecule": "HfCl2(NMe2)2", "what": "The cross section and rate for the ionisation of dichlorobis(dimethylamido)hafnium by electrons, with its polarisability, in the gas", "formula": "C4H12Cl2HfN2", "ligands": {"NMe2": "dimethylamido"}, "about": "Each species is calculated as one molecule in vacuum, in its lowest form found. Molecules are chosen to fill series, and some have never been made.", "series": ["The ions of MCl2(NMe2)2, in the gas", "The ions of Hf(NMe2)2X2, in the gas", "The ions of HfCl2X2, in the gas", "The ions of HfClₙ(NMe2)2, in the gas", "The ions of HfCl₄₋ₙ(NMe2)ₙ, in the gas", "The ions of HfCl2(NMe2)ₙ, in the gas"], "method": {"structure": "The lowest form found of the neutral, a singlet, from starts that the learned potential OrbMol-v2 proposed. It was relaxed in ωB97X-D3(BJ), in PySCF.", "cross_section": "The binary-encounter-Bethe (BEB) model of Kim and Rudd (Phys. Rev. A 50, 3954), a formula with no fitted constant, on the binding and kinetic energies of Hartree–Fock orbitals from PySCF 2.15.1. Those are in def2-TZVP. The level with the largest share (98%) of the orbital that ωB97X-D3(BJ)'s ion lacks is moved to ωB97M-V's vertical ionisation energy, as is any that lies above that, and the others keep Hartree–Fock's energies, which are often too deep. The rates depend strongly on those levels, so they're rougher than the peak. It's the total over all the ions that a collision gives, but leaves out excitation followed by autoionisation. Orbitals of like energies are listed together. Atoms beyond Ne have that basis uncontracted, and SBKJC core potentials, after Huo and Kim (Chem. Phys. Lett. 319, 576). Ionisation from those cores is left out.", "on_G₀W₀'s_levels": "The same sum, on ωB97X-D3(BJ)'s orbitals in that basis, with their binding energies from PySCF's G₀W₀ (density-fitted, by analytic continuation), and with no level moved. Each estimates a band of the photoelectron spectrum, without spin–orbit coupling, though beyond about 20 eV a real band often breaks up into satellites. Levels that DFT puts deeper than 40 eV only keep DFT's energies, and are marked so. A level's make-up is Löwdin's, in the free atoms' orbitals.", "dipole_and_polarisability": "ωB97M-V without its VV10 term, in PySCF, with all electrons in x2c-TZVPPall and diffuse functions. The polarisability is the electronic part alone, from the dipole in small static fields."}, "checks_against_measurements": ["On 1 measured peak cross section of a transition metal's compound, BEB on Hartree–Fock's levels is off by 0.30 Å² (2.0%), but that is too few to judge. BEB on G₀W₀'s levels is off by 9.7%.", "The rates, and the cross sections away from the peak, aren't checked.", "On 23 measured first photoelectron bands of transition metals' compounds (mostly closed shells), G₀W₀ is off by a mean of 0.25 eV (2.6%) and at most 0.7 eV, which passes the limit of 5% that was set beforehand. Their deeper levels aren't checked.", "On 16 measured polarisabilities (of hydrides, halides, three metallocenes and OsO4), ωB97M-V is off by a mean of 0.31 Å³ (3.6%), which passes the limit of 6% that was set beforehand, as do its trends. It had no case like this one, so this counts as unchecked."], "vertical_ionisation_energy_eV": {"ωB97M-V": 8.53, "PBE0-D3(BJ)": 8.34, "r²SCAN-D4": 8.09, "B2GP-PLYP-D3(BJ)": 8.53}, "Hartree–Fock_orbitals_[binding_eV,kinetic_eV,electrons]": [[9.9, 39.1, 2, "moved to the ionisation energy"], [10.0, 39.1, 2], [12.1, 23.6, 2], [12.2, 26.2, 2], [12.5, 23.0, 2], [12.6, 28.5, 2], [13.1, 33.4, 4], [13.4, 29.4, 2], [13.8, 24.7, 2], [14.4, 33.0, 4], [15.1, 27.5, 4], [16.7, 33.8, 4], [17.2, 27.5, 6], [17.7, 28.5, 2], [22.8, 40.0, 4], [26.3, 36.8, 4], [28.6, 15.6, 4], [32.4, 47.3, 4], [45.6, 42.8, 6], [82.2, 33.1, 2], [306.5, 436.0, 8], [423.1, 601.9, 4]], "BEB_cross_section_Å²": {"10 eV": 0.253, "12 eV": 0.825, "15 eV": 3.05, "20 eV": 8.5, "30 eV": 16.5, "50 eV": 23.2, "70 eV": 24.7, "100 eV": 24.1, "200 eV": 19.2, "500 eV": 11.3, "1000 eV": 6.82}, "its_peak": {"eV": 75, "Å²": 24.8}, "BEB_rate_coefficient_for_Maxwellian_electrons_m³_per_s": {"kT = 2 eV": {"value": 5.7e-16, "with_the_methods'_highest_and_lowest_ionisation_energies": [5.7e-16, 6.7e-16]}, "kT = 3 eV": {"value": 4.6e-15, "with_the_methods'_highest_and_lowest_ionisation_energies": [4.6e-15, 4.9e-15]}, "kT = 5 eV": {"value": 3.1e-14, "with_the_methods'_highest_and_lowest_ionisation_energies": [3.1e-14, 3.2e-14]}, "kT = 10 eV": {"value": 1.6e-13, "with_the_methods'_highest_and_lowest_ionisation_energies": [1.6e-13, 1.7e-13]}}, "on_G₀W₀'s_levels": {"G₀W₀_levels_[binding_eV,kinetic_eV,electrons,make-up]": [[8.9, 39.9, 2, "62% N 2p"], [9.1, 40.1, 2, "63% N 2p"], [11.3, 24.2, 2, "92% Cl 3p"], [11.3, 27.8, 2, "76% Cl 3p"], [11.6, 23.4, 2, "83% Cl 3p"], [11.6, 32.2, 2, "51% Cl 3p, 21% N 2p"], [12.0, 32.5, 4, "41% Cl 3p"], [12.3, 29.2, 2, "64% Cl 3p"], [12.7, 24.9, 2, "79% Cl 3p"], [13.5, 33.3, 4, "50% C 2p, 32% H 1s"], [14.2, 28.1, 4, "59% C 2p, 37% H 1s"], [15.5, 34.6, 4, "48% C 2p, 28% N 2p"], [15.9, 28.0, 6, "50% C 2p, 24% H 1s"], [16.3, 28.5, 2, "46% C 2p, 22% N 2p"], [20.3, 41.1, 4, "32% H 1s, 23% C 2s"], [23.3, 38.0, 4, "47% C 2s, 31% H 1s"], [23.9, 15.6, 4, "90% Cl 3s"], [27.5, 47.9, 4, "42% N 2s, 26% C 2s"], [41.3, 42.8, 6, "97% Hf 5p", "DFT's"], [73.5, 33.6, 2, "97% Hf 5s", "DFT's"], [280.5, 435.5, 8, "99% C 1s", "DFT's"], [392.0, 601.4, 4, "100% N 1s", "DFT's"]], "BEB_cross_section_Å²": {"10 eV": 0.304, "12 eV": 1.15, "15 eV": 4.41, "20 eV": 10.8, "30 eV": 19.8, "50 eV": 26.9, "70 eV": 28.3, "100 eV": 27.3, "200 eV": 21.4, "500 eV": 12.5, "1000 eV": 7.52}, "its_peak": {"eV": 72, "Å²": 28.3}, "BEB_rate_coefficient_for_Maxwellian_electrons_m³_per_s": {"kT = 2 eV": 7.6e-16, "kT = 3 eV": 6.1e-15, "kT = 5 eV": 3.9e-14, "kT = 10 eV": 2e-13}, "agreement": "Its first level, at 8.88 eV, is 4% above ωB97M-V's vertical ionisation energy without its spin–orbit shift. Its peak is 14% above that on Hartree–Fock's levels, and its rate at kT = 3 eV is 33% above theirs."}, "in_ωB97M-V": {"dipole_moment_D": 3.59, "mean_polarisability_Å³": 20.6}, "atoms_in_ωB97X-D3(BJ)_Å": "Hf 0.000 0.000 0.000; Cl -0.349 2.226 -0.766; Cl -1.758 -0.803 1.370; C 2.850 0.445 0.218; N 1.743 -0.133 0.966; C 2.115 -0.667 2.261; H 3.637 -0.304 0.010; H 3.310 1.294 0.756; H 2.500 0.832 -0.757; H 1.233 -1.083 2.770; H 2.547 0.117 2.911; H 2.866 -1.474 2.162; C -1.039 -1.155 -2.409; N 0.179 -1.171 -1.612; C 1.229 -2.000 -2.160; H -1.484 -2.164 -2.500; H -0.864 -0.752 -3.423; H -1.807 -0.510 -1.938; H 2.118 -1.963 -1.512; H 0.910 -3.056 -2.239; H 1.525 -1.664 -3.172", "run_times": ["ωB97X-D3(BJ) relaxations of a neutral species, with its vibrations, and its single points in four functionals and with spin–orbit coupling, and its ions at that structure, its Hartree–Fock orbitals and its dipole in small fields, in PySCF (21 atoms): 1,440 s on 16 vCPUs (AMD EPYC).", "ωB97X-D3(BJ) single points of a neutral and its cation, with the neutral's Hartree–Fock orbitals and G0W0 levels, in PySCF (21 atoms): 386 s on 16 vCPUs (AMD EPYC)."]}